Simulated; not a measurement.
{"formula": "Ca3As2", "space_group": "R-3c", "property": "orbital make-up of the electronic states", "method": {"name": "r²SCAN+rVV10, with Löwdin's projections of the states", "program": "our DFT code", "known_error": "In our tests on 61 crystals, our DFT code and VASP agreed within 0.05 eV on a centre and 1 point on a share nine times in ten, but another choice of orbitals often changes a share by 10 to 60% of itself, and typically moves a centre by 0.1 eV, or by 0.3 for an early metal's d and 0.7 for a metal's p."}, "notes": ["Our DFT code projects the states on free atoms' orbitals, made orthogonal by Löwdin's method, and our own script averages over energy, so counts and shares are approximate.", "A shell's centre is the mean energy of the middle 80% of its filled states, over all its element's atoms, and its marks are the means around their 10% and 90% points. Its count includes its share of the bonds, so a formally empty shell has one too.", "Energies are from the valence-band top, and states are counted down to −17 eV. A shell may have gaps between its marks, so its centre is a mean and needn't be a level. Weight in a distant band can pull a mark far out, and the centre too.", "The shares of the highest filled and the lowest empty state are means over any states that are degenerate with them. Those within 0.3 eV can differ, since a flatter band nearby can outweigh that state.", "The empty d shell of Ca is projected on for the shares, and not for the counts.", "The d shell of Ca is wide enough to take in part of the neighbours' states, so its weight in the filled states can be too high.", "The remaining notes are on the crystal's structure and ground state.", "The gap in r²SCAN+rVV10 is typically 20 to 30% too narrow, by our tests."], "caution": "Some of these results are doubtful; see the notes after them.", "values": {"filled_shells": {"As 4s": {"electrons_per_atom": 1.8, "centre_eV": -9.05, "lower_mark_eV": -9.3, "upper_mark_eV": -8.7}, "As 4p": {"electrons_per_atom": 5.0, "centre_eV": -0.91, "lower_mark_eV": -1.9, "upper_mark_eV": -0.2}}, "shares_within_0.3_eV_of_the_valence_band_top_percent": {"As 4p": 77, "Ca 3d": 20, "the rest": 3}, "shares_within_0.3_eV_of_the_conduction_band_bottom_percent": {"Ca 3d": 23, "As 4s": 21, "As 4p": 6, "the rest": 50}, "shares_of_the_highest_filled_state_percent": {"As 4p": 77, "Ca 3d": 22, "the rest": 1}, "shares_of_the_lowest_empty_state_percent": {"As 4s": 24, "Ca 3d": 19, "As 4p": 2, "the rest": 54}}, "structure": {"cell": {"a": 7.448, "c": 19.195}, "sites": [["Ca", "18e", 0.2906, 0, 0.25], ["As", "12c", 0, 0, 0.1429]], "relaxed_in": "r²SCAN+rVV10", "starting_structure": "a calculated one, made by putting other elements into a structure from the Materials Project or the Crystallography Open Database and relaxing it with the learned potential PET-OMat"}, "ground_state": {"method": "r²SCAN+rVV10", "program": "our DFT code", "energy_above_hull_meV_per_atom": 62, "magnetic_order": "none"}, "notes_on_the_results": {"notes": ["The rest of the states lies in shells that aren't named, such as most elements' outer s, or in no orbital, as between the atoms. At the conduction-band bottom it is so large that the named shells are a poor description. Most metals' empty p shells aren't projected on, so their neighbours' counts and shares take in part of that weight.", "The remaining notes are on the crystal's structure and ground state.", "The crystal lies 62 meV per atom above another structure of this formula, one from our own calculations in space group Pnma."]}, "run_times": {"this_property": ["Our DFT code, r²SCAN+rVV10 single point with density of states, 2 runs (10 atoms, 4×4×4 k-mesh, 9×9×9 k-mesh for the density of states): 10 to 28 s each on 16 vCPUs.", "Of these, the runs added for the analysis of the shells (methods run: r²SCAN+rVV10) used 7.5 vCPU-minutes.", "Of these, the runs added for the analysis of the band edges (methods run: r²SCAN+rVV10) used 2.7 vCPU-minutes.", "A calculation may also rest on runs that weren't added for it."]}}